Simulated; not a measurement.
{"formula": "Mg2RhZn", "space_group": "Pm", "property": "plasma frequency and Fermi velocity", "method": {"name": "r²SCAN", "program": "The DFT code and BoltzTraP2 26.3.1", "known_error": "In our tests on 28 metals, its plasma frequencies missed the measured ones by 13% in the median and were mostly too high, most of all in the magnets Fe and FeSn, at 1.7 and 2.6 times the measured."}, "notes": ["BoltzTraP2 interpolated the bands from 1178 irreducible k-points. The sums over the Fermi surface are at 300 K, without spin–orbit coupling. The plasma frequency is Drude's, unscreened. All electrons are taken to have one mean free path λ, which isn't calculated. Correlations that make electrons heavier are left out."], "caution": "The crystal's structure or ground state is in some doubt; see the notes after the results.", "values": {"plasma_frequency_eV": 4.26, "rms_fermi_velocity_1e5_m_per_s": 6.02, "resistivity_times_mean_free_path_1e-16_ohm_m2": 17.9, "lowest_plasma_frequency_eV": 3.25, "highest_plasma_frequency_eV": 5.04, "resistivity_times_mean_free_path_along_best_axis_1e-16_ohm_m2": 13.4, "resistivity_times_mean_free_path_along_worst_axis_1e-16_ohm_m2": 26.6}, "structure": {"cell": {"a": 5.253, "b": 4.429, "c": 5.48, "beta": 97.44}, "sites": [["Mg", "1a", 0, 0, 0], ["Mg", "1a", 0.4604, 0, 0.7186], ["Mg", "1b", 0.2277, 0.5, 0.4136], ["Mg", "1b", 0.7257, 0.5, 0.1886], ["Rh", "1a", 0.9337, 0, 0.498], ["Rh", "1b", 0.2624, 0.5, 0.9127], ["Zn", "1a", 0.4681, 0, 0.2186], ["Zn", "1b", 0.7909, 0.5, 0.6974]], "relaxed_in": "r²SCAN", "starting_structure": "a calculated one from the Alexandria database"}, "ground_state": {"method": "r²SCAN", "program": "dft", "energy_above_hull_meV_per_atom": 49, "magnetic_order": "none"}, "notes_on_the_results": {"notes": ["The plasma frequency is 5.04 eV along b, 4.30 at 5° from [10−1] and 3.25 at 8° from [101], with a root mean square of 4.26. On their own k-mesh, these sums have 0.30 states per eV and atom at the Fermi level.", "The resistivity times λ is 13.4 × 10⁻¹⁶ Ω m² along b, 18.1 at 4° from [10−1] and 26.6 at 7° from [101], with a harmonic mean of 17.9.", "The remaining notes are on the crystal's structure and ground state.", "The crystal lies 49 meV per atom above another structure of this formula, one from OQMD in space group Cmcm."]}, "run_times": {"this_property": ["r²SCAN single point with band energies, 5 runs (8 atoms, 336 k-points): from 8 s (bands at 444 k-points) to 24 s (bands at 320 k-points) on 16 vCPUs, summing to 65 s.", "BoltzTraP2, band interpolation and Boltzmann transport, 3 runs (8 atoms, 5 bands): from 6 s (172 irreducible k-points) to 8 s (1,178 irreducible k-points) on 4 vCPUs (Intel Xeon), summing to 20 s.", "Together these used 19 vCPU-minutes."]}}